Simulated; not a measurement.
{"formula": "BaSnO3", "space_group": "Pm-3m", "property": "sound speeds, the Debye temperature, and rough estimates of the thermal conductivity", "method": {"name": "Christoffel's equation for sound, starting from the crystal as relaxed in vdW-DF3-opt2", "program": "VASP 6.6.1", "run_in": "vdW-DF3-opt2", "by_quantity": ["Debye temperature, longitudinal speed of sound, transverse speed of sound: vdW-DF3-opt2, from the elastic constants"], "in_general": "The elastic constants, from strained cells in the ground state's own method, give the speeds and the Debye temperature. Cahill's model gives the conductivity of a glass, and Slack's formula a rough one for the crystal, with no scattering calculated and the anharmonicity guessed from Poisson's ratio. In our test on 51 measured crystals, with r²SCAN's elastic constants, Slack's was typically off by a factor of 2.6, either way. The ground state's own program gives the stresses. Our own scripts fit the elastic constants to them, and apply the published formulas."}, "values": {"longitudinal_sound_speed_of_a_polycrystal_in_km/s": 6.21, "shear_sound_speed_of_a_polycrystal_in_km/s": 3.68, "Debye_mean_of_the_sound_speeds_in_km/s": 4.08, "highest_sound_speed_in_any_direction_in_km/s": 6.23, "lowest_sound_speed_in_any_direction_in_km/s": 3.67, "acoustic_impedance_of_a_polycrystal_in_MRayl": 44.2, "Debye_temperature_from_the_elastic_constants_in_K": 501, "least_lattice_thermal_conductivity_at_300_K_by_Cahill's_model_in_W/(m_K)": 1.1, "lattice_thermal_conductivity_at_300_K_by_Slack's_formula_in_W/(m_K)": 34.5}, "structure": {"cell": {"a": 4.141}, "sites": [["Ba", "1a", 0, 0, 0], ["Sn", "1b", 0.5, 0.5, 0.5], ["O", "3c", 0, 0.5, 0.5]], "relaxed_in": "vdW-DF3-opt2", "starting_structure": "a measured one from the Crystallography Open Database"}, "notes_on_the_results": {"notes": ["Sound, from the elastic constants by VASP's vdW-DF3-opt2: in a polycrystal 6.21 km/s lengthwise and 3.68 in shear, from a bulk modulus of 146 GPa, a shear modulus of 96.3 GPa and a density of 7.11 g/cm³. Its acoustic impedance is 44.2 MRayl.", "The three waves' speeds in km/s are 6.23, 3.67 and 3.67 along a. Over all directions they range from 3.67 to 6.23.", "Debye temperature: 501 K, from a mean speed of 4.08 km/s, which is over the single crystal's directions and weights the slowest waves most.", "Cahill's model gives 1.10 W/(m K) at 300 K for the conductivity that its lattice would have as a glass, which is roughly the least that it could have.", "Slack's formula gives 34 W/(m K) at 300 K, for 5 atoms in the primitive cell and a Grüneisen parameter of 1.41, which is only guessed from Poisson's ratio, 0.23. No scattering of phonons was calculated."]}, "run_times": {"this_calculation": ["The learned potential PET-OMat, finite-difference Hessian to precondition DFT's relaxation, 2 runs (5 atoms): 1 s each on 4 vCPUs (AMD EPYC).", "VASP, vdW-DF3-opt2 relaxation in a fixed cell for the elastic constants, 2 runs (5 atoms, 686 k-points, 1 step): 46 to 49 s each on 16 vCPUs.", "Together these used 25 vCPU-minutes."]}}